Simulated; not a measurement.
{"formula": "Tl2PtI4", "space_group": "P4/mmm", "property": "band gap", "method": {"name": "HSE06, without phonons or spin–orbit coupling, but for the values that name the coupling", "program": "dft", "known_error": "In our tests on nine compounds of Pd, Pt or Ir without moments, none an oxide, fluoride or chloride, HSE06 missed the measured gap by 0.3 eV on average, either way."}, "notes": ["HSE06's band edges were sought on its k-mesh, at points where the ground state's bands lie at or near their edges, and where its own levels pointed to a narrower gap. So a place that symmetry doesn't fix is usually taken from those bands, and is only rough.", "The change that spin–orbit coupling makes to the gap is from HSE06 made self-consistent with it.", "In our tests on five halides of Tl or Pb, HSE06's gap with the coupling was 0.4 to 1.0 eV narrower than the measured one.", "Coordinates of k are in the reciprocal axes of the conventional cell."], "structure": {"cell": {"a": 7.867, "c": 4.458}, "sites": [["Tl", "2e", 0, 0.5, 0.5], ["Pt", "1a", 0, 0, 0], ["I", "4j", 0.2354, 0.2354, 0]], "relaxed_in": "r²SCAN+rVV10", "starting_structure": "a calculated one, made by putting other elements into a structure from the Materials Project or the Crystallography Open Database and relaxing it with the learned potential PET-OMat"}, "values": {"band_gap_eV": 1.56, "gap_type": "indirect", "valence_top_at": "Γ", "conduction_bottom_at": "M", "least_direct_gap_eV": 1.95, "least_direct_gap_at": "near k = (0.5, 0.5, 0.13)", "band_gap_with_spin_orbit_eV": 1.39, "least_direct_gap_with_spin_orbit_eV": 1.79}, "ground_state": {"method": "r²SCAN+rVV10", "program": "dft", "energy_above_hull_meV_per_atom": 48, "band_gap_eV": 0.94, "band_gap_with_spin_orbit_eV": 0.71, "magnetic_order": "none"}, "run_times": {"this_property": ["HSE06 single point with band energies, 2 runs (7 atoms): 10 s (16 k-points, bands at 1 k-point) and 22 s (54 k-points, bands at 4 k-points) on 16 vCPUs (Intel Xeon).", "HSE06+SOC single point with band energies (7 atoms, 16 k-points, bands at 1 k-point): 82 s on 16 vCPUs (Intel Xeon).", "Together these used 30 vCPU-minutes."]}}